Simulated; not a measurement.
{"molecule": "Al(OiPr)", "what": "How isopropoxoaluminium ionises, takes up an electron and breaks into ions, in the gas", "formula": "C3H7AlO", "ligands": {"OiPr": "isopropoxo"}, "about": "Each species is calculated as one molecule in vacuum, in its lowest form found. Molecules are chosen to fill series, and some have never been made.", "series": ["The ions of M(OiPr), in the gas", "The ions of AlX, in the gas", "The ions of AlHₙ(OiPr), in the gas", "The ions of AlMeₙ(OiPr), in the gas", "The ions of AlClₙ(OiPr), in the gas", "The ions of Al(OiPr)ₙ, in the gas", "Ions by the loss of OiPr from M(OiPr), in the gas", "Ions by the loss of X from AlX, in the gas", "Ions by the loss of OiPr from AlHₙ(OiPr), in the gas", "Ions by the loss of OiPr from AlMeₙ(OiPr), in the gas", "Ions by the loss of OiPr from AlClₙ(OiPr), in the gas", "Ions by the loss of OiPr from Al(OiPr)ₙ, in the gas"], "method": {"program": "PySCF 2.15.1, with density fitting. Our own code converges most of its orbitals, by direct minimisation, moves the atoms, and does some of its sums in a faster order.", "structures": "Relaxed in ωB97X-D3(BJ) and def2-TZVP (def2-SVP on C and H past 12 atoms), with core potentials beyond Kr, and with diffuse s and p functions for an anion. Differences of its forces gave the harmonic vibrations. Hirshfeld's charges and spins rest on spherical, spin-restricted Hartree–Fock atoms in their ground configurations, with fractional fillings.", "search": "A neutral's shapes, conformers and spins were searched with the learned potential OrbMol-v2, and then with DFT. Each ion was relaxed in its likely spins, first in def2-SVP, from the neutral's structure, from forms that the potential proposed and, with up to 8 atoms, from stretched and bent ones. It's the lowest form that any start reached, even if its bonds changed. Other isomers weren't searched for, and may lie lower.", "energies": "Differences of single points on those structures, with all electrons and scalar relativity (X2C), in x2c-TZVPPall with diffuse s, p and d functions (on H, x2c-TZVPall with a diffuse s). Each electronic state is the lowest found in ωB97X-D3(BJ), and the other methods start from it. Open shells are unrestricted, and so is a singlet where that was found to lower it. The main method is ωB97M-V, whose VV10 term is added after convergence, and B2GP-PLYP is a double hybrid. Each species has the spin that is lowest in ωB97M-V, unless all three other functionals put another lower. PBE0, and r²SCAN more so, tend to spread a hole or an extra electron too widely, which makes such ions too stable. An anion counts only if it holds its electron, in ωB97M-V and at its own structure, since the energy of one that doesn't depends on the basis.", "CCSD(T)": "On BHandHLYP's determinant of the same state, in x2c-QZVPPall with diffuse s to f functions (on H, x2c-TZVPPall with diffuse s and p). The empty orbitals are cut to the natural ones with fillings over about 10⁻⁴, and MP2 adds the rest. The valence is correlated, with the outer core of groups 1 to 12 and the filled d shell of groups 13 and 14. It isn't extrapolated to a complete basis.", "shared_terms": "Every method's value includes the same spin–orbit shift, from two-component X2C with Boettger's screening, in a split-valence basis, with 30% exact and 70% non-collinear Slater exchange, whose spin part is scaled where a transition metal's spin would otherwise change. In tests that scaling itself lowered a state by up to 0.14 eV (2% of an ionisation energy), and which states had it isn't recorded. The shift can also miss much of a degenerate level's lowering, which matters most in small radicals of heavy metals. Adiabatic values and thresholds are for 0 K, with the same unscaled zero-point energies. Vertical ones have none. An affinity is positive where the anion lies below the neutral.", "neutrals_whose_search_was_refined_in_PBE0-D3(BJ)_in_dft": ["OiPr"]}, "checks_against_measurements": ["On 58 measured vertical ionisation energies of main-group molecules (all closed-shell, and mostly halides, hydrides and organics), ωB97M-V is off by a mean of 0.14 eV (1.3%), which passes the limit of 3% that was set beforehand, as do its trends. It had no case like this one, so this counts as unchecked.", "On 34 measured adiabatic ionisation energies of main-group molecules (mostly small hydrides, halides and alkyls, and none of Ga, In, Sn or Zn), ωB97M-V is off by a mean of 0.16 eV (1.6%), which passes the limit of 3% that was set beforehand, as do its trends. It had no case like this one, so this counts as unchecked.", "On 16 measured thresholds of dissociative ionisation (of halomethanes, three hydrides and three carbonyls), ωB97M-V is off by a mean of 0.25 eV (2.1%), which passes the limit of 3% that was set beforehand, as do its trends. It had no case like this one, so this counts as unchecked.", "Vertical affinities and the other thresholds have no check of their own."], "check_of_the_search": "120 of these molecules, of up to 25 atoms, were drawn at random and calculated again from other starts, with twice the search. Of 63 main-group ones, 59 kept their ionisation energies and adiabatic affinity within 0.05 eV (about 0.5% of an ionisation energy), and in 1 a value changed by over 0.2 eV or only one search found the ion. Of 57 with a transition metal, 54 kept their ionisation energies and adiabatic affinity within 0.05 eV (about 0.5% of an ionisation energy), and in none a value changed by over 0.2 eV or only one search found the ion.", "check_in_a_second_code": "Psi4 1.11 repeated ωB97M-V's single points for 56 small molecules drawn at random, from its own first guess and with no search for the electronic state. Of 99 adiabatic ionisation energies and affinities, 88 agree within 0.02 eV (about 0.2% of an ionisation energy, or 1% of an affinity), and 9 differ by over 0.1 eV. In 8 of those Psi4's total energies are the higher, as they would be if it stopped in a higher state. The median difference is 0.3 meV. ", "ionisation": {"vertical_ionisation_energy": {"eV": {"ωB97M-V": 8.82, "PBE0-D3(BJ)": 8.63, "r²SCAN-D4": 8.45, "B2GP-PLYP-D3(BJ)": 8.6, "CCSD(T)": 8.72}, "agreement": "They agree on its sign, and span 0.37 eV (4% of ωB97M-V's).", "of_which_eV": {"spin–orbit": 0.0}}, "adiabatic_ionisation_energy": {"eV": {"ωB97M-V": 8.67, "PBE0-D3(BJ)": 8.48, "r²SCAN-D4": 8.31, "B2GP-PLYP-D3(BJ)": 8.45, "CCSD(T)": 8.58}, "agreement": "They agree on its sign, and span 0.36 eV (4% of ωB97M-V's).", "of_which_eV": {"zero-point": 0.01, "spin–orbit": 0.0}}, "the_ion's_relaxation_from_the_neutral's_structure_in_ωB97M-V_eV": -0.16, "the_orbital_that_is_emptied_in_ωB97M-V": {"percent_on": {"Al 3s": 74, "Al 3p": 14}, "rms_radius_Å": 1.6, "without_that_electron_it_is_a": "doublet"}}, "attachment": {"notes": ["At the neutral's structure, Al(OiPr)⁻ isn't bound in these calculations, so no vertical affinity is given.", "The lowest form found of Al(OiPr)⁻ doesn't hold its electron in ωB97M-V."]}, "breaking": {"a_threshold_is": "The least energy that an electron has to bring, for two parts at rest in their lowest forms. An ion can appear later than that, since no barrier or rate of breaking is calculated, and attachment happens only at the molecule's resonances, which aren't calculated either. A negative threshold means that the step gives out energy. To break a bond into neutrals or an ion pair, an electron usually has to excite the molecule first, which can take several eV more than the energy given. Only the breaks that are listed were calculated, and another, such as one within a ligand or the loss of H2 or HX, may need less.", "breaks": [{"parts": [{"species": "Al", "name": "aluminium atom", "spins": {"Al": "doublet", "Al⁺": "singlet", "Al⁻": "triplet"}, "in_ωB97M-V_eV": {"adiabatic ionisation energy": 5.66, "adiabatic electron affinity": 0.32}}, {"species": "OiPr", "name": "isopropoxyl radical", "spins": {"OiPr": "doublet", "OiPr⁺": "singlet", "OiPr⁻": "singlet"}, "in_ωB97M-V_eV": {"adiabatic ionisation energy, to OiPr⁺ (rearranged)": 5.56, "adiabatic electron affinity": 1.72}, "notes": ["OiPr⁺ has 1 stretched or broken C–H bond (1.89 Å) and 1 new O–H contact at a bonding distance (0.98 Å).", "In the search's def2-SVP, the lowest form with the neutral's bonds is a triplet 4.2 eV higher, which may not be a minimum."]}], "thresholds": [{"bond dissociation energy at 0 K": "Al(OiPr) → Al + OiPr", "eV": {"ωB97M-V": 5.14, "PBE0-D3(BJ)": 4.87, "r²SCAN-D4": 4.88, "B2GP-PLYP-D3(BJ)": 5.14, "CCSD(T)": 5.16}, "agreement": "They agree on its sign, and span 0.29 eV (6% of ωB97M-V's).", "of_which_eV": {"zero-point": -0.1, "spin–orbit": -0.01}}, {"dissociative ionisation": "e⁻ + Al(OiPr) → Al⁺ + OiPr + 2 e⁻", "eV": {"ωB97M-V": 10.8, "PBE0-D3(BJ)": 10.96, "r²SCAN-D4": 11.04, "B2GP-PLYP-D3(BJ)": 11.02, "CCSD(T)": 11.13}, "agreement": "They agree on its sign, and span 0.33 eV (3% of ωB97M-V's).", "of_which_eV": {"zero-point": -0.1, "spin–orbit": 0.0}, "dissociation_energy_of_Al(OiPr)⁺_into_these_in_ωB97M-V_eV": 2.14}, {"dissociative ionisation": "e⁻ + Al(OiPr) → Al + OiPr⁺ (rearranged) + 2 e⁻", "eV": {"ωB97M-V": 10.71, "PBE0-D3(BJ)": 10.52, "r²SCAN-D4": 10.56, "B2GP-PLYP-D3(BJ)": 10.73, "CCSD(T)": 10.82}, "agreement": "They agree on its sign, and span 0.30 eV (3% of ωB97M-V's).", "of_which_eV": {"zero-point": -0.04, "spin–orbit": -0.01}, "dissociation_energy_of_Al(OiPr)⁺_into_these_in_ωB97M-V_eV": 2.04}, {"dissociative attachment": "e⁻ + Al(OiPr) → Al⁻ + OiPr", "eV": {"ωB97M-V": 4.82, "PBE0-D3(BJ)": 4.37, "r²SCAN-D4": 4.29, "B2GP-PLYP-D3(BJ)": 4.83, "CCSD(T)": 4.73}, "agreement": "They agree on its sign, and span 0.54 eV (11% of ωB97M-V's).", "of_which_eV": {"zero-point": -0.1, "spin–orbit": 0.0}}, {"dissociative attachment": "e⁻ + Al(OiPr) → Al + OiPr⁻", "eV": {"ωB97M-V": 3.42, "PBE0-D3(BJ)": 3.24, "r²SCAN-D4": 3.21, "B2GP-PLYP-D3(BJ)": 3.36, "CCSD(T)": 3.33}, "agreement": "They agree on its sign, and span 0.21 eV (6% of ωB97M-V's).", "of_which_eV": {"zero-point": -0.15, "spin–orbit": -0.01}}, {"ion pair": "e⁻ + Al(OiPr) → Al⁺ + OiPr⁻ + e⁻", "eV": {"ωB97M-V": 9.08, "PBE0-D3(BJ)": 9.33, "r²SCAN-D4": 9.37, "B2GP-PLYP-D3(BJ)": 9.24, "CCSD(T)": 9.3}, "agreement": "They agree on its sign, and span 0.29 eV (3% of ωB97M-V's).", "of_which_eV": {"zero-point": -0.15, "spin–orbit": 0.0}}]}], "notes": ["In ωB97M-V the lowest dissociative ionisation here is e⁻ + Al(OiPr) → Al + OiPr⁺ (rearranged) + 2 e⁻, at 10.71 eV. It's the lowest in the other methods too.", "Of the thresholds given, the lowest whose ion keeps its own bonds is e⁻ + Al(OiPr) → Al⁺ + OiPr + 2 e⁻, at 10.80 eV.", "In ωB97M-V the lowest dissociative attachment here is e⁻ + Al(OiPr) → Al + OiPr⁻, at 3.42 eV. It's the lowest in the other methods too."]}, "structures": [{"species": "Al(OiPr)", "spin": "singlet", "spins_relaxed": ["singlet", "triplet"], "starts_relaxed": {"by the learned potential": 30, "by DFT": 2}, "in_ωB97X-D3(BJ)": {"parts": [{"part": "Al", "count": 1, "Hirshfeld_charge_e": 0.24}, {"part": "OiPr", "count": 1, "distances_Å": {"Al–O": 1.676}, "Hirshfeld_charge_e": -0.24}], "zero_point_energy_eV": 2.685, "atoms_Å": "Al 0.000 0.000 0.000; C 2.203 2.111 2.351; C 1.772 2.348 0.910; C 0.984 3.643 0.757; O 0.996 1.265 0.463; H 2.758 1.174 2.434; H 2.842 2.926 2.704; H 1.325 2.053 3.000; H 2.667 2.403 0.278; H 1.587 4.502 1.063; H 0.680 3.783 -0.282; H 0.085 3.609 1.380"}}, {"species": "Al(OiPr)⁺", "spin": "doublet", "⟨S²⟩_in_ωB97M-V": 0.75, "starts_relaxed": {"by the learned potential": 14, "by DFT": 2}, "in_ωB97X-D3(BJ)": {"parts": [{"part": "Al", "count": 1, "Hirshfeld_charge_e": 1.02, "Hirshfeld_spin": 0.94}, {"part": "OiPr", "count": 1, "distances_Å": {"Al–O": 1.597}, "Hirshfeld_charge_e": -0.02, "Hirshfeld_spin": 0.06}], "zero_point_energy_eV": 2.697, "atoms_Å": "Al 0.000 0.000 0.000; C 2.370 1.974 2.160; C 1.519 2.447 1.001; C 0.476 3.476 1.381; O 0.835 1.290 0.433; H 3.082 1.211 1.842; H 2.935 2.818 2.561; H 1.742 1.575 2.961; H 2.148 2.818 0.188; H 0.974 4.373 1.754; H -0.132 3.759 0.520; H -0.172 3.093 2.174"}}], "run_times": ["search over shapes, conformers and spins, with the learned potential OrbMol-v2 (12 atoms): 43 s on 4 vCPUs (AMD EPYC).", "ωB97X-D3(BJ) relaxations of a neutral species, with its vibrations, and its single points in four functionals and with spin–orbit coupling, and its ions at that structure, its Hartree–Fock orbitals and its dipole in small fields, in PySCF, 3 runs (1 to 12 atoms): 32 to 657 s each on 4 vCPUs (AMD EPYC).", "CCSD(T) in a quadruple-zeta basis, in PySCF, 6 runs (11 to 12 atoms): 56 to 615 s each on 8 vCPUs (AMD EPYC, Intel Xeon).", "search over the ions' shapes, conformers and spins, with the learned potential OrbMol-v2, 2 runs (11 to 12 atoms): 28 to 86 s each on 4 vCPUs (AMD EPYC).", "ωB97X-D3(BJ) relaxations of a cation, with its vibrations, and its single points in four functionals and with spin–orbit coupling, in PySCF, 3 runs (1 to 12 atoms): 9 to 581 s each on 4 vCPUs (AMD EPYC).", "ωB97X-D3(BJ) relaxations of an anion, in PySCF (12 atoms): 1,067 s on 4 vCPUs (AMD EPYC).", "CCSD(T) in a quadruple-zeta basis, in PySCF, 3 runs (1 atoms): 8 to 24 s each on 4 vCPUs (AMD EPYC).", "ωB97X-D3(BJ) relaxations of an anion, with its vibrations, and its single points in four functionals and with spin–orbit coupling, in PySCF, 2 runs (1 to 11 atoms): 21 to 451 s each on 4 vCPUs (AMD EPYC)."]}